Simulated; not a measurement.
{"material": "amorphous Y₀.₉Nb₀.₁O₀.₉₇N₀.₄₂ on GaN", "family": "amorphous insulators on GaN and silicon carbide", "design": {"channel": "GaN", "host": "Y", "guest": "Nb", "share": 0.1, "nitrogen": 0.3}, "what": "one periodic stack of amorphous Y₀.₉Nb₀.₁O₀.₉₇N₀.₄₂ and GaN(0001), with two interfaces", "formula": "Ga120Nb4Y38H18N140O46", "method": "Quenched from the melt with the learned potential PET-MAD, and partly relaxed in r²SCAN with the channel's inner planes held. The barriers use this stack's line-up, HSE06 edges for the channel, and dielectric-dependent PBE0 edges for the vibrating glass. The channel is two mirrored halves, whose backs are capped with hydrogen and face each other across a gap.", "check_against_measurements": {"summary": "Barriers for holes were compared with 18 photoemission values from three groups, mostly of simple oxides on GaN. A change of insulator within one group's values was 0.63 eV off, against 1.03 eV for predicting no change, but among the metal oxides alone it was hardly better than predicting no change. Barriers for electrons failed the same check (1.6 eV off, no better than no change), and oxynitrides, the interface's own dipole and the other properties are unchecked.", "properties": {"barrier for holes": {"bar": "missed, with an error in a change of 0.63 eV, where 0.5 was allowed and predicting no change gives 1.03", "least_change_taken_as_resolved": "0.65 eV"}}, "failed": {"barrier for electrons": "an error in a change of 1.63 eV, against a bar of 0.50 and 1.60 for predicting no change"}}, "known_limit": "Against 12 measured cases on GaN and SiC, ten of this method's conduction edges were within about 0.8 eV, as often high as low. MgO's was about 3 eV too low, and that of an oxide of Al and Ti 1.5 eV too high. So a change in the barrier for electrons between insulators was no better than predicting none.", "caveats": ["By our own rule, a cell is partly crystallised if its cations' strongest Bragg peak is over half a perfect crystal's. Glassy ones have 0.15 to 0.4 of it, and some lie between.", "The hybrid's gaps of these glasses can miss those of real films by about 2 eV either way. Silica's is 9.9 eV against a measured 8.9 (Afanas'ev and Stesmans, 2000), and MgO's barriers on GaN are 2.3 eV for holes and 0.1 for electrons, against a measured 1.2 and 2.8 (Supardan and colleagues, 2019)."], "quench_ps": 13.8, "partly_crystallised": false, "strongest_bragg_peak_of_the_cations": 0.29, "barriers_ev": {"electrons": 1.532, "holes": -0.718}, "r2scan_gap_at_one_k_point_ev": 1.068, "largest_force_left_ev_angstrom": 0.135, "structure_from_learned_potential": {"lattice_angstrom": [[9.567, 5.524, 0.0], [-9.567, 5.524, 0.0], [0.0, 0.0, 46.766]], "sites_fractional": [["Ga", 0.0068, 0.5008, 0.6005], ["Ga", 0.1524, 0.8444, 0.601], ["Ga", 0.0108, 0.9875, 0.602], ["Ga", 0.1556, 0.3202, 0.6003], ["Ga", 0.3358, 0.6693, 0.5891], ["Ga", 0.3387, 0.1738, 0.6013], ["Ga", 0.4896, 0.5036, 0.6043], ["Ga", 0.6891, 0.841, 0.6046], ["Ga", 0.4956, 0.996, 0.6006], ["Ga", 0.6652, 0.3321, 0.5931], ["Ga", 0.8265, 0.6576, 0.6011], ["Ga", 0.8339, 0.1668, 0.6018], ["N", 0.1684, 0.6776, 0.587], ["N", 0.3318, 0.0014, 0.587], ["N", 0.1692, 0.1621, 0.5862], ["N", 0.3226, 0.4931, 0.5855], ["N", 0.5107, 0.8355, 0.5872], ["N", 0.5024, 0.3429, 0.5866], ["N", 0.6618, 0.6642, 0.5882], ["N", 0.8464, 0.0064, 0.5875], ["N", 0.6629, 0.1624, 0.5864], ["N", 0.8367, 0.4963, 0.5864], ["N", 0.9838, 0.8178, 0.5833], ["N", 0.9972, 0.3323, 0.5861], ["Ga", 0.1637, 0.6685, 0.5438], ["Ga", 0.3327, 0.0003, 0.5451], ["Ga", 0.1662, 0.165, 0.5448], ["Ga", 0.3323, 0.4957, 0.5435], ["Ga", 0.5057, 0.8371, 0.544], ["Ga", 0.4983, 0.3346, 0.5443], ["Ga", 0.6662, 0.6668, 0.546], ["Ga", 0.8359, 0.0007, 0.5457], ["Ga", 0.667, 0.1651, 0.544], ["Ga", 0.8352, 0.502, 0.544], ["Ga", 0.9977, 0.8322, 0.5433], ["Ga", 0.9995, 0.3326, 0.5447], ["N", 0.0, 0.5, 0.5307], ["N", 0.1667, 0.8333, 0.5307], ["N", 0.0, 0.0, 0.5307], ["N", 0.1667, 0.3333, 0.5307], ["N", 0.3333, 0.6667, 0.5307], ["N", 0.3333, 0.1667, 0.5307], ["N", 0.5, 0.5, 0.5307], ["N", 0.6667, 0.8333, 0.5307], ["N", 0.5, 0.0, 0.5307], ["N", 0.6667, 0.3333, 0.5307], ["N", 0.8333, 0.6667, 0.5307], ["N", 0.8333, 0.1667, 0.5307], ["Ga", 0.0, 0.5, 0.4889], ["Ga", 0.1667, 0.8333, 0.4889], ["Ga", 0.0, 0.0, 0.4889], ["Ga", 0.1667, 0.3333, 0.4889], ["Ga", 0.3333, 0.6667, 0.4889], ["Ga", 0.3333, 0.1667, 0.4889], ["Ga", 0.5, 0.5, 0.4889], ["Ga", 0.6667, 0.8333, 0.4889], ["Ga", 0.5, 0.0, 0.4889], ["Ga", 0.6667, 0.3333, 0.4889], ["Ga", 0.8333, 0.6667, 0.4889], ["Ga", 0.8333, 0.1667, 0.4889], ["N", 0.1667, 0.6667, 0.4752], ["N", 0.3333, 1.0, 0.4752], ["N", 0.1667, 0.1667, 0.4752], ["N", 0.3333, 0.5, 0.4752], ["N", 0.5, 0.8333, 0.4752], ["N", 0.5, 0.3333, 0.4752], ["N", 0.6667, 0.6667, 0.4752], ["N", 0.8333, 1.0, 0.4752], ["N", 0.6667, 0.1667, 0.4752], ["N", 0.8333, 0.5, 0.4752], ["N", 0.0, 0.8333, 0.4752], ["N", 1.0, 0.3333, 0.4752], ["Ga", 0.1667, 0.6667, 0.4334], ["Ga", 0.3333, 1.0, 0.4334], ["Ga", 0.1667, 0.1667, 0.4334], ["Ga", 0.3333, 0.5, 0.4334], ["Ga", 0.5, 0.8333, 0.4334], ["Ga", 0.5, 0.3333, 0.4334], ["Ga", 0.6667, 0.6667, 0.4334], ["Ga", 0.8333, 1.0, 0.4334], ["Ga", 0.6667, 0.1667, 0.4334], ["Ga", 0.8333, 0.5, 0.4334], ["Ga", 0.0, 0.8333, 0.4334], ["Ga", 1.0, 0.3333, 0.4334], ["N", 0.0, 0.5, 0.4197], ["N", 0.1667, 0.8333, 0.4197], ["N", 0.0, 0.0, 0.4197], ["N", 0.1667, 0.3333, 0.4197], ["N", 0.3333, 0.6667, 0.4197], ["N", 0.3333, 0.1667, 0.4197], ["N", 0.5, 0.5, 0.4197], ["N", 0.6667, 0.8333, 0.4197], ["N", 0.5, 0.0, 0.4197], ["N", 0.6667, 0.3333, 0.4197], ["N", 0.8333, 0.6667, 0.4197], ["N", 0.8333, 0.1667, 0.4197], ["Ga", 0.0, 0.5, 0.3778], ["Ga", 0.1667, 0.8333, 0.3778], ["Ga", 0.0, 0.0, 0.3778], ["Ga", 0.1667, 0.3333, 0.3778], ["Ga", 0.3333, 0.6667, 0.3778], ["Ga", 0.3333, 0.1667, 0.3778], ["Ga", 0.5, 0.5, 0.3778], ["Ga", 0.6667, 0.8333, 0.3778], ["Ga", 0.5, 0.0, 0.3778], ["Ga", 0.6667, 0.3333, 0.3778], ["Ga", 0.8333, 0.6667, 0.3778], ["Ga", 0.8333, 0.1667, 0.3778], ["N", 0.1667, 0.6667, 0.3641], ["N", 0.3333, 1.0, 0.3641], ["N", 0.1667, 0.1667, 0.3641], ["N", 0.3333, 0.5, 0.3641], ["N", 0.5, 0.8333, 0.3641], ["N", 0.5, 0.3333, 0.3641], ["N", 0.6667, 0.6667, 0.3641], ["N", 0.8333, 1.0, 0.3641], ["N", 0.6667, 0.1667, 0.3641], ["N", 0.8333, 0.5, 0.3641], ["N", 0.0, 0.8333, 0.3641], ["N", 1.0, 0.3333, 0.3641], ["H", 0.3333, 1.0, 0.3423], ["H", 0.1667, 0.1667, 0.3423], ["H", 0.3333, 0.5, 0.3423], ["H", 0.5, 0.8333, 0.3423], ["H", 0.6667, 0.6667, 0.3423], ["H", 0.6667, 0.1667, 0.3423], ["H", 0.8333, 0.5, 0.3423], ["H", 0.0, 0.8333, 0.3423], ["H", 1.0, 0.3333, 0.3423], ["Ga", 0.9954, 0.4959, 0.9958], ["Ga", 0.1668, 0.8342, 0.0071], ["Ga", 0.9996, 0.0048, 0.0008], ["Ga", 0.1709, 0.3362, 0.9983], ["Ga", 0.3339, 0.6714, 0.9989], ["Ga", 0.3299, 0.1704, 0.0035], ["Ga", 0.5001, 0.5021, 0.0075], ["Ga", 0.6591, 0.8373, 0.9963], ["Ga", 0.5028, 0.0087, 0.9944], ["Ga", 0.6703, 0.3394, 0.0029], ["Ga", 0.8359, 0.6676, 0.9982], ["Ga", 0.835, 0.169, 0.0078], ["N", 0.1631, 0.6643, 0.0131], ["N", 0.3355, 0.0031, 0.0134], ["N", 0.1636, 0.1695, 0.015], ["N", 0.3336, 0.5045, 0.0141], ["N", 0.4985, 0.8416, 0.0122], ["N", 0.4994, 0.3354, 0.0162], ["N", 0.6688, 0.6724, 0.012], ["N", 0.8281, 0.9971, 0.0138], ["N", 0.6661, 0.168, 0.0139], ["N", 0.8375, 0.5058, 0.014], ["N", 0.9996, 0.8365, 0.0139], ["N", 0.0042, 0.3357, 0.0137], ["Ga", 0.166, 0.6642, 0.0556], ["Ga", 0.3358, 0.0011, 0.056], ["Ga", 0.1657, 0.1674, 0.0561], ["Ga", 0.3316, 0.5004, 0.0562], ["Ga", 0.5002, 0.8351, 0.0541], ["Ga", 0.5002, 0.333, 0.0575], ["Ga", 0.6691, 0.6697, 0.0554], ["Ga", 0.8322, 0.9978, 0.0561], ["Ga", 0.6645, 0.1657, 0.0562], ["Ga", 0.8353, 0.5017, 0.0554], ["Ga", 0.9987, 0.8335, 0.0562], ["Ga", 0.0025, 0.3358, 0.0559], ["N", 0.0, 0.5, 0.0692], ["N", 0.1667, 0.8333, 0.0692], ["N", 0.0, 0.0, 0.0692], ["N", 0.1667, 0.3333, 0.0692], ["N", 0.3333, 0.6667, 0.0692], ["N", 0.3333, 0.1667, 0.0692], ["N", 0.5, 0.5, 0.0692], ["N", 0.6667, 0.8333, 0.0692], ["N", 0.5, 0.0, 0.0692], ["N", 0.6667, 0.3333, 0.0692], ["N", 0.8333, 0.6667, 0.0692], ["N", 0.8333, 0.1667, 0.0692], ["Ga", 0.0, 0.5, 0.1111], ["Ga", 0.1667, 0.8333, 0.1111], ["Ga", 0.0, 0.0, 0.1111], ["Ga", 0.1667, 0.3333, 0.1111], ["Ga", 0.3333, 0.6667, 0.1111], ["Ga", 0.3333, 0.1667, 0.1111], ["Ga", 0.5, 0.5, 0.1111], ["Ga", 0.6667, 0.8333, 0.1111], ["Ga", 0.5, 0.0, 0.1111], ["Ga", 0.6667, 0.3333, 0.1111], ["Ga", 0.8333, 0.6667, 0.1111], ["Ga", 0.8333, 0.1667, 0.1111], ["N", 0.1667, 0.6667, 0.1248], ["N", 0.3333, 1.0, 0.1248], ["N", 0.1667, 0.1667, 0.1248], ["N", 0.3333, 0.5, 0.1248], ["N", 0.5, 0.8333, 0.1248], ["N", 0.5, 0.3333, 0.1248], ["N", 0.6667, 0.6667, 0.1248], ["N", 0.8333, 1.0, 0.1248], ["N", 0.6667, 0.1667, 0.1248], ["N", 0.8333, 0.5, 0.1248], ["N", 0.0, 0.8333, 0.1248], ["N", 1.0, 0.3333, 0.1248], ["Ga", 0.1667, 0.6667, 0.1666], ["Ga", 0.3333, 1.0, 0.1666], ["Ga", 0.1667, 0.1667, 0.1666], ["Ga", 0.3333, 0.5, 0.1666], ["Ga", 0.5, 0.8333, 0.1666], ["Ga", 0.5, 0.3333, 0.1666], ["Ga", 0.6667, 0.6667, 0.1666], ["Ga", 0.8333, 1.0, 0.1666], ["Ga", 0.6667, 0.1667, 0.1666], ["Ga", 0.8333, 0.5, 0.1666], ["Ga", 0.0, 0.8333, 0.1666], ["Ga", 1.0, 0.3333, 0.1666], ["N", 0.0, 0.5, 0.1803], ["N", 0.1667, 0.8333, 0.1803], ["N", 0.0, 0.0, 0.1803], ["N", 0.1667, 0.3333, 0.1803], ["N", 0.3333, 0.6667, 0.1803], ["N", 0.3333, 0.1667, 0.1803], ["N", 0.5, 0.5, 0.1803], ["N", 0.6667, 0.8333, 0.1803], ["N", 0.5, 0.0, 0.1803], ["N", 0.6667, 0.3333, 0.1803], ["N", 0.8333, 0.6667, 0.1803], ["N", 0.8333, 0.1667, 0.1803], ["Ga", 0.0, 0.5, 0.2221], ["Ga", 0.1667, 0.8333, 0.2221], ["Ga", 0.0, 0.0, 0.2221], ["Ga", 0.1667, 0.3333, 0.2221], ["Ga", 0.3333, 0.6667, 0.2221], ["Ga", 0.3333, 0.1667, 0.2221], ["Ga", 0.5, 0.5, 0.2221], ["Ga", 0.6667, 0.8333, 0.2221], ["Ga", 0.5, 0.0, 0.2221], ["Ga", 0.6667, 0.3333, 0.2221], ["Ga", 0.8333, 0.6667, 0.2221], ["Ga", 0.8333, 0.1667, 0.2221], ["N", 0.1667, 0.6667, 0.2358], ["N", 0.3333, 1.0, 0.2358], ["N", 0.1667, 0.1667, 0.2358], ["N", 0.3333, 0.5, 0.2358], ["N", 0.5, 0.8333, 0.2358], ["N", 0.5, 0.3333, 0.2358], ["N", 0.6667, 0.6667, 0.2358], ["N", 0.8333, 1.0, 0.2358], ["N", 0.6667, 0.1667, 0.2358], ["N", 0.8333, 0.5, 0.2358], ["N", 0.0, 0.8333, 0.2358], ["N", 1.0, 0.3333, 0.2358], ["H", 0.3333, 1.0, 0.2576], ["H", 0.1667, 0.1667, 0.2576], ["H", 0.3333, 0.5, 0.2576], ["H", 0.5, 0.8333, 0.2576], ["H", 0.6667, 0.6667, 0.2576], ["H", 0.6667, 0.1667, 0.2576], ["H", 0.8333, 0.5, 0.2576], ["H", 0.0, 0.8333, 0.2576], ["H", 1.0, 0.3333, 0.2576], ["O", 0.3313, 0.6684, 0.9605], ["O", 0.4207, 0.5805, 0.7524], ["Y", 0.6534, 0.6562, 0.6626], ["O", 0.7695, 0.9182, 0.8476], ["Y", 0.9396, 0.4662, 0.743], ["N", 0.9441, 0.5328, 0.8124], ["Y", 0.9099, 0.427, 0.8584], ["O", 0.4991, 0.2427, 0.7413], ["N", 0.9156, 0.6518, 0.7511], ["O", 0.9917, 0.015, 0.9622], ["O", 0.1935, 0.7639, 0.9225], ["Y", 0.2158, 0.4355, 0.7302], ["O", 0.4581, 0.6701, 0.8169], ["N", 0.0542, 0.2555, 0.9075], ["Y", 0.3435, 0.6888, 0.8561], ["Y", 0.5395, 0.236, 0.7882], ["N", 0.4806, 0.7746, 0.6885], ["Y", 0.3583, 0.7185, 0.7786], ["O", 0.8613, 0.6926, 0.9595], ["Y", 0.1498, 0.1493, 0.9323], ["Y", 0.6943, 0.8167, 0.8064], ["N", 0.7514, 0.8733, 0.6439], ["Y", 0.983, 0.6419, 0.6673], ["O", 0.9362, 0.467, 0.697], ["O", 0.2123, 0.7632, 0.6713], ["O", 0.375, 0.2054, 0.6397], ["Y", 0.3011, 0.9983, 0.6596], ["O", 0.0383, 0.1965, 0.6954], ["N", 0.7255, 0.2363, 0.8835], ["Y", 0.8617, 0.2704, 0.9217], ["O", 0.6801, 0.6294, 0.8316], ["Nb", 0.7863, 0.1658, 0.793], ["Y", 0.1193, 0.0439, 0.8001], ["Y", 0.3216, 0.6395, 0.6554], ["O", 0.1892, 0.6205, 0.7465], ["O", 0.9849, 0.4685, 0.9021], ["Y", 0.2705, 0.1071, 0.7294], ["N", 0.9564, 0.8137, 0.8136], ["Y", 0.8288, 0.8425, 0.9356], ["O", 0.1167, 0.2726, 0.6385], ["Y", 0.144, 0.2921, 0.863], ["O", 0.6429, 0.3439, 0.9653], ["Y", 0.4203, 0.8357, 0.9287], ["O", 0.2, 0.9985, 0.8445], ["O", 0.4971, 0.2695, 0.8335], ["Nb", 0.9087, 0.8052, 0.7355], ["O", 0.6416, 0.61, 0.7076], ["O", 0.4771, 0.9718, 0.6396], ["O", 0.3811, 0.6394, 0.9031], ["Y", 0.8524, 0.7844, 0.8624], ["Y", 0.5298, 0.4569, 0.7388], ["Y", 0.5082, 0.2125, 0.8771], ["N", 0.606, 0.0715, 0.8122], ["O", 0.8059, 0.6134, 0.64], ["Y", 0.5101, 0.5294, 0.9034], ["N", 0.9028, 0.2444, 0.8275], ["N", 0.0275, 0.3197, 0.7603], ["O", 0.6545, 0.8451, 0.9572], ["Y", 0.5852, 0.1058, 0.7308], ["O", 0.147, 0.483, 0.8522], ["O", 0.3751, 0.4182, 0.868], ["Y", 0.9804, 0.9775, 0.6709], ["O", 0.1971, 0.3453, 0.96], ["O", 0.0471, 0.5158, 0.639], ["N", 0.047, 0.9858, 0.7509], ["Y", 0.9786, 0.3252, 0.6685], ["O", 0.3226, 0.1027, 0.9109], ["Y", 0.9186, 0.1105, 0.7335], ["O", 0.8136, 0.9039, 0.7113], ["N", 0.0945, 0.9201, 0.6343], ["O", 0.7952, 0.011, 0.7768], ["Y", 0.2846, 0.3102, 0.6679], ["Nb", 0.488, 0.2133, 0.9431], ["Y", 0.6521, 0.9848, 0.6649], ["O", 0.3802, 0.006, 0.7077], ["O", 0.7182, 0.6955, 0.9002], ["Y", 0.3714, 0.9817, 0.8261], ["O", 0.3335, 0.1965, 0.9647], ["Y", 0.1772, 0.4936, 0.9313], ["O", 0.2015, 0.0876, 0.6857], ["Y", 0.9697, 0.6234, 0.9274], ["O", 0.5678, 0.4428, 0.7848], ["N", 0.5492, 0.3544, 0.9137], ["Y", 0.4572, 0.4501, 0.824], ["Y", 0.5998, 0.7737, 0.7272], ["O", 0.3154, 0.0684, 0.7852], ["O", 0.4874, 0.8832, 0.7491], ["N", 0.2533, 0.756, 0.8171], ["Y", 0.1898, 0.9066, 0.8881], ["O", 0.2143, 0.4783, 0.6851], ["N", 0.7408, 0.2695, 0.766], ["Y", 0.3093, 0.786, 0.7123], ["O", 0.3283, 0.327, 0.7187], ["O", 0.8084, 0.1789, 0.6404], ["Nb", 0.0578, 0.7187, 0.8264], ["O", 0.7326, 0.7406, 0.7639], ["Y", 0.0915, 0.41, 0.8044], ["Y", 0.6839, 0.0545, 0.8564], ["O", 0.2069, 0.2898, 0.8158], ["N", 0.4453, 0.5231, 0.6427], ["O", 0.9696, 0.7988, 0.696], ["N", 0.005, 0.6886, 0.8664], ["O", 0.746, 0.1201, 0.7045], ["N", 0.4337, 0.9314, 0.8711], ["Y", 0.7932, 0.6002, 0.7918], ["N", 0.5057, 0.0448, 0.9544], ["O", 0.0071, 0.9264, 0.9036], ["N", 0.984, 0.4682, 0.9569]]}, "structure_after_r2scan": {"lattice_angstrom": [[9.567, 5.524, 0.0], [-9.567, 5.524, 0.0], [0.0, 0.0, 46.766]], "sites_fractional": [["Ga", 0.0058, 0.4975, 0.6006], ["Ga", 0.1523, 0.8425, 0.6009], ["Ga", 0.0116, 0.9867, 0.602], ["Ga", 0.1565, 0.3192, 0.6], ["Ga", 0.3358, 0.6678, 0.5896], ["Ga", 0.3381, 0.1704, 0.6012], ["Ga", 0.4897, 0.5013, 0.6039], ["Ga", 0.6889, 0.8386, 0.6045], ["Ga", 0.4956, 0.9937, 0.6005], ["Ga", 0.6649, 0.3303, 0.5939], ["Ga", 0.827, 0.6562, 0.6015], ["Ga", 0.8334, 0.1641, 0.6018], ["N", 0.1678, 0.6748, 0.5871], ["N", 0.3321, 0.9991, 0.5867], ["N", 0.1698, 0.1609, 0.5859], ["N", 0.3225, 0.4921, 0.5852], ["N", 0.5102, 0.8333, 0.5869], ["N", 0.5021, 0.3401, 0.5865], ["N", 0.6625, 0.6622, 0.5879], ["N", 0.8464, 0.0046, 0.5874], ["N", 0.6628, 0.161, 0.5864], ["N", 0.8365, 0.4945, 0.5865], ["N", 0.9836, 0.8164, 0.5832], ["N", 0.9967, 0.3298, 0.5859], ["Ga", 0.1638, 0.6684, 0.5442], ["Ga", 0.3328, 0.0003, 0.5452], ["Ga", 0.1663, 0.1648, 0.5449], ["Ga", 0.3321, 0.4956, 0.5436], ["Ga", 0.5056, 0.8368, 0.5443], ["Ga", 0.4985, 0.3345, 0.5445], ["Ga", 0.6665, 0.6667, 0.5461], ["Ga", 0.8361, 0.0007, 0.5459], ["Ga", 0.6669, 0.165, 0.5443], ["Ga", 0.8351, 0.5017, 0.5444], ["Ga", 0.9974, 0.8319, 0.5434], ["Ga", 0.9993, 0.3323, 0.5448], ["N", 0.0, 0.5, 0.5307], ["N", 0.1667, 0.8333, 0.5307], ["N", 0.0, 0.0, 0.5307], ["N", 0.1667, 0.3333, 0.5307], ["N", 0.3333, 0.6667, 0.5307], ["N", 0.3333, 0.1667, 0.5307], ["N", 0.5, 0.5, 0.5307], ["N", 0.6667, 0.8333, 0.5307], ["N", 0.5, 0.0, 0.5307], ["N", 0.6667, 0.3333, 0.5307], ["N", 0.8333, 0.6667, 0.5307], ["N", 0.8333, 0.1667, 0.5307], ["Ga", 0.0, 0.5, 0.4889], ["Ga", 0.1667, 0.8333, 0.4889], ["Ga", 0.0, 0.0, 0.4889], ["Ga", 0.1667, 0.3333, 0.4889], ["Ga", 0.3333, 0.6667, 0.4889], ["Ga", 0.3333, 0.1667, 0.4889], ["Ga", 0.5, 0.5, 0.4889], ["Ga", 0.6667, 0.8333, 0.4889], ["Ga", 0.5, 0.0, 0.4889], ["Ga", 0.6667, 0.3333, 0.4889], ["Ga", 0.8333, 0.6667, 0.4889], ["Ga", 0.8333, 0.1667, 0.4889], ["N", 0.1667, 0.6667, 0.4752], ["N", 0.3333, 1.0, 0.4752], ["N", 0.1667, 0.1667, 0.4752], ["N", 0.3333, 0.5, 0.4752], ["N", 0.5, 0.8333, 0.4752], ["N", 0.5, 0.3333, 0.4752], ["N", 0.6667, 0.6667, 0.4752], ["N", 0.8333, 1.0, 0.4752], ["N", 0.6667, 0.1667, 0.4752], ["N", 0.8333, 0.5, 0.4752], ["N", 0.0, 0.8333, 0.4752], ["N", 1.0, 0.3333, 0.4752], ["Ga", 0.1667, 0.6667, 0.4334], ["Ga", 0.3333, 1.0, 0.4334], ["Ga", 0.1667, 0.1667, 0.4334], ["Ga", 0.3333, 0.5, 0.4334], ["Ga", 0.5, 0.8333, 0.4334], ["Ga", 0.5, 0.3333, 0.4334], ["Ga", 0.6667, 0.6667, 0.4334], ["Ga", 0.8333, 1.0, 0.4334], ["Ga", 0.6667, 0.1667, 0.4334], ["Ga", 0.8333, 0.5, 0.4334], ["Ga", 0.0, 0.8333, 0.4334], ["Ga", 1.0, 0.3333, 0.4334], ["N", 0.0, 0.5, 0.4197], ["N", 0.1667, 0.8333, 0.4197], ["N", 0.0, 0.0, 0.4197], ["N", 0.1667, 0.3333, 0.4197], ["N", 0.3333, 0.6667, 0.4197], ["N", 0.3333, 0.1667, 0.4197], ["N", 0.5, 0.5, 0.4197], ["N", 0.6667, 0.8333, 0.4197], ["N", 0.5, 0.0, 0.4197], ["N", 0.6667, 0.3333, 0.4197], ["N", 0.8333, 0.6667, 0.4197], ["N", 0.8333, 0.1667, 0.4197], ["Ga", 0.0, 0.5, 0.3778], ["Ga", 0.1667, 0.8333, 0.3778], ["Ga", 0.0, 0.0, 0.3778], ["Ga", 0.1667, 0.3333, 0.3778], ["Ga", 0.3333, 0.6667, 0.3778], ["Ga", 0.3333, 0.1667, 0.3778], ["Ga", 0.5, 0.5, 0.3778], ["Ga", 0.6667, 0.8333, 0.3778], ["Ga", 0.5, 0.0, 0.3778], ["Ga", 0.6667, 0.3333, 0.3778], ["Ga", 0.8333, 0.6667, 0.3778], ["Ga", 0.8333, 0.1667, 0.3778], ["N", 0.1667, 0.6667, 0.3641], ["N", 0.3333, 1.0, 0.3641], ["N", 0.1667, 0.1667, 0.3641], ["N", 0.3333, 0.5, 0.3641], ["N", 0.5, 0.8333, 0.3641], ["N", 0.5, 0.3333, 0.3641], ["N", 0.6667, 0.6667, 0.3641], ["N", 0.8333, 1.0, 0.3641], ["N", 0.6667, 0.1667, 0.3641], ["N", 0.8333, 0.5, 0.3641], ["N", 0.0, 0.8333, 0.3641], ["N", 1.0, 0.3333, 0.3641], ["H", 0.3333, 1.0, 0.3423], ["H", 0.1667, 0.1667, 0.3423], ["H", 0.3333, 0.5, 0.3423], ["H", 0.5, 0.8333, 0.3423], ["H", 0.6667, 0.6667, 0.3423], ["H", 0.6667, 0.1667, 0.3423], ["H", 0.8333, 0.5, 0.3423], ["H", 0.0, 0.8333, 0.3423], ["H", 1.0, 0.3333, 0.3423], ["Ga", 0.9957, 0.4935, 0.9949], ["Ga", 0.1678, 0.8334, 0.0063], ["Ga", 0.0003, 0.0039, 0.0004], ["Ga", 0.1726, 0.3354, 0.9978], ["Ga", 0.3354, 0.6712, 0.9986], ["Ga", 0.3311, 0.1696, 0.0031], ["Ga", 0.5009, 0.5008, 0.0068], ["Ga", 0.6608, 0.8361, 0.9959], ["Ga", 0.5055, 0.0087, 0.9937], ["Ga", 0.6704, 0.339, 0.002], ["Ga", 0.8379, 0.6656, 0.9977], ["Ga", 0.8364, 0.1695, 0.0066], ["N", 0.164, 0.6638, 0.013], ["N", 0.3367, 0.0023, 0.0132], ["N", 0.1648, 0.1686, 0.0149], ["N", 0.3351, 0.5042, 0.014], ["N", 0.5006, 0.8412, 0.0122], ["N", 0.4996, 0.3345, 0.0162], ["N", 0.6704, 0.6709, 0.0119], ["N", 0.8293, 0.9976, 0.0137], ["N", 0.668, 0.1689, 0.0137], ["N", 0.838, 0.504, 0.0139], ["N", 0.0006, 0.8357, 0.0137], ["N", 0.0062, 0.3347, 0.0137], ["Ga", 0.1658, 0.6641, 0.0551], ["Ga", 0.3358, 0.0009, 0.0556], ["Ga", 0.1658, 0.1675, 0.0558], ["Ga", 0.3318, 0.5004, 0.0558], ["Ga", 0.5005, 0.8353, 0.0538], ["Ga", 0.5002, 0.3331, 0.0572], ["Ga", 0.6692, 0.6695, 0.055], ["Ga", 0.8321, 0.9981, 0.0556], ["Ga", 0.6648, 0.1659, 0.0557], ["Ga", 0.8354, 0.5015, 0.0549], ["Ga", 0.9989, 0.8334, 0.0558], ["Ga", 0.0026, 0.3355, 0.0554], ["N", 0.0, 0.5, 0.0692], ["N", 0.1667, 0.8333, 0.0692], ["N", 0.0, 0.0, 0.0692], ["N", 0.1667, 0.3333, 0.0692], ["N", 0.3333, 0.6667, 0.0692], ["N", 0.3333, 0.1667, 0.0692], ["N", 0.5, 0.5, 0.0692], ["N", 0.6667, 0.8333, 0.0692], ["N", 0.5, 0.0, 0.0692], ["N", 0.6667, 0.3333, 0.0692], ["N", 0.8333, 0.6667, 0.0692], ["N", 0.8333, 0.1667, 0.0692], ["Ga", 0.0, 0.5, 0.1111], ["Ga", 0.1667, 0.8333, 0.1111], ["Ga", 0.0, 0.0, 0.1111], ["Ga", 0.1667, 0.3333, 0.1111], ["Ga", 0.3333, 0.6667, 0.1111], ["Ga", 0.3333, 0.1667, 0.1111], ["Ga", 0.5, 0.5, 0.1111], ["Ga", 0.6667, 0.8333, 0.1111], ["Ga", 0.5, 0.0, 0.1111], ["Ga", 0.6667, 0.3333, 0.1111], ["Ga", 0.8333, 0.6667, 0.1111], ["Ga", 0.8333, 0.1667, 0.1111], ["N", 0.1667, 0.6667, 0.1248], ["N", 0.3333, 1.0, 0.1248], ["N", 0.1667, 0.1667, 0.1248], ["N", 0.3333, 0.5, 0.1248], ["N", 0.5, 0.8333, 0.1248], ["N", 0.5, 0.3333, 0.1248], ["N", 0.6667, 0.6667, 0.1248], ["N", 0.8333, 1.0, 0.1248], ["N", 0.6667, 0.1667, 0.1248], ["N", 0.8333, 0.5, 0.1248], ["N", 0.0, 0.8333, 0.1248], ["N", 1.0, 0.3333, 0.1248], ["Ga", 0.1667, 0.6667, 0.1666], ["Ga", 0.3333, 1.0, 0.1666], ["Ga", 0.1667, 0.1667, 0.1666], ["Ga", 0.3333, 0.5, 0.1666], ["Ga", 0.5, 0.8333, 0.1666], ["Ga", 0.5, 0.3333, 0.1666], ["Ga", 0.6667, 0.6667, 0.1666], ["Ga", 0.8333, 1.0, 0.1666], ["Ga", 0.6667, 0.1667, 0.1666], ["Ga", 0.8333, 0.5, 0.1666], ["Ga", 0.0, 0.8333, 0.1666], ["Ga", 1.0, 0.3333, 0.1666], ["N", 0.0, 0.5, 0.1803], ["N", 0.1667, 0.8333, 0.1803], ["N", 0.0, 0.0, 0.1803], ["N", 0.1667, 0.3333, 0.1803], ["N", 0.3333, 0.6667, 0.1803], ["N", 0.3333, 0.1667, 0.1803], ["N", 0.5, 0.5, 0.1803], ["N", 0.6667, 0.8333, 0.1803], ["N", 0.5, 0.0, 0.1803], ["N", 0.6667, 0.3333, 0.1803], ["N", 0.8333, 0.6667, 0.1803], ["N", 0.8333, 0.1667, 0.1803], ["Ga", 0.0, 0.5, 0.2221], ["Ga", 0.1667, 0.8333, 0.2221], ["Ga", 0.0, 0.0, 0.2221], ["Ga", 0.1667, 0.3333, 0.2221], ["Ga", 0.3333, 0.6667, 0.2221], ["Ga", 0.3333, 0.1667, 0.2221], ["Ga", 0.5, 0.5, 0.2221], ["Ga", 0.6667, 0.8333, 0.2221], ["Ga", 0.5, 0.0, 0.2221], ["Ga", 0.6667, 0.3333, 0.2221], ["Ga", 0.8333, 0.6667, 0.2221], ["Ga", 0.8333, 0.1667, 0.2221], ["N", 0.1667, 0.6667, 0.2358], ["N", 0.3333, 1.0, 0.2358], ["N", 0.1667, 0.1667, 0.2358], ["N", 0.3333, 0.5, 0.2358], ["N", 0.5, 0.8333, 0.2358], ["N", 0.5, 0.3333, 0.2358], ["N", 0.6667, 0.6667, 0.2358], ["N", 0.8333, 1.0, 0.2358], ["N", 0.6667, 0.1667, 0.2358], ["N", 0.8333, 0.5, 0.2358], ["N", 0.0, 0.8333, 0.2358], ["N", 1.0, 0.3333, 0.2358], ["H", 0.3333, 1.0, 0.2576], ["H", 0.1667, 0.1667, 0.2576], ["H", 0.3333, 0.5, 0.2576], ["H", 0.5, 0.8333, 0.2576], ["H", 0.6667, 0.6667, 0.2576], ["H", 0.6667, 0.1667, 0.2576], ["H", 0.8333, 0.5, 0.2576], ["H", 0.0, 0.8333, 0.2576], ["H", 1.0, 0.3333, 0.2576], ["O", 0.3344, 0.6686, 0.9605], ["O", 0.4263, 0.5761, 0.7526], ["Y", 0.6517, 0.6522, 0.6629], ["O", 0.7789, 0.9103, 0.8456], ["Y", 0.9423, 0.4545, 0.7436], ["N", 0.95, 0.5205, 0.8118], ["Y", 0.9167, 0.4142, 0.858], ["O", 0.5, 0.2342, 0.7422], ["N", 0.9111, 0.6367, 0.749], ["O", 0.9916, 0.0121, 0.962], ["O", 0.1933, 0.7542, 0.9229], ["Y", 0.2249, 0.4347, 0.73], ["O", 0.461, 0.6599, 0.8159], ["N", 0.0602, 0.2451, 0.9064], ["Y", 0.3456, 0.6669, 0.8562], ["Y", 0.542, 0.229, 0.7894], ["N", 0.4808, 0.7655, 0.6885], ["Y", 0.3554, 0.7086, 0.7789], ["O", 0.8667, 0.6875, 0.9591], ["Y", 0.1525, 0.1412, 0.932], ["Y", 0.6914, 0.8046, 0.8054], ["N", 0.7489, 0.8681, 0.6434], ["Y", 0.98, 0.6288, 0.6688], ["O", 0.9361, 0.4533, 0.6974], ["O", 0.2111, 0.7538, 0.6712], ["O", 0.3759, 0.1988, 0.6394], ["Y", 0.3005, 0.9904, 0.6598], ["O", 0.0302, 0.1775, 0.693], ["N", 0.7357, 0.2264, 0.8835], ["Y", 0.8717, 0.2624, 0.921], ["O", 0.6881, 0.6258, 0.8305], ["Nb", 0.7789, 0.1475, 0.7934], ["Y", 0.1288, 0.0329, 0.8013], ["Y", 0.3205, 0.63, 0.6562], ["O", 0.1911, 0.6141, 0.7458], ["O", 0.9954, 0.4608, 0.9019], ["Y", 0.2744, 0.1019, 0.7294], ["N", 0.9709, 0.802, 0.8138], ["Y", 0.8324, 0.8362, 0.9353], ["O", 0.1199, 0.2719, 0.6377], ["Y", 0.1552, 0.2844, 0.8625], ["O", 0.6365, 0.3476, 0.9651], ["Y", 0.4217, 0.8351, 0.9271], ["O", 0.2116, 0.0, 0.8461], ["O", 0.5079, 0.2698, 0.8352], ["Nb", 0.9108, 0.7964, 0.7353], ["O", 0.6408, 0.6037, 0.7076], ["O", 0.4766, 0.9654, 0.6392], ["O", 0.3835, 0.6357, 0.9042], ["Y", 0.8555, 0.7736, 0.8615], ["Y", 0.5351, 0.4513, 0.7393], ["Y", 0.5179, 0.1982, 0.8774], ["N", 0.6037, 0.0556, 0.8133], ["O", 0.8083, 0.6125, 0.6403], ["Y", 0.512, 0.5263, 0.9035], ["N", 0.9031, 0.2262, 0.8268], ["N", 0.0371, 0.3112, 0.7587], ["O", 0.6595, 0.8403, 0.9571], ["Y", 0.5849, 0.095, 0.7322], ["O", 0.146, 0.4675, 0.8509], ["O", 0.3817, 0.4436, 0.8664], ["Y", 0.9795, 0.9673, 0.6715], ["O", 0.203, 0.344, 0.9597], ["O", 0.0436, 0.5082, 0.6389], ["N", 0.0502, 0.9756, 0.7508], ["Y", 0.9783, 0.3155, 0.6682], ["O", 0.3256, 0.0904, 0.9121], ["Y", 0.9225, 0.1021, 0.7335], ["O", 0.8167, 0.8927, 0.7108], ["N", 0.0972, 0.9209, 0.6335], ["O", 0.7786, 0.9955, 0.7733], ["Y", 0.2836, 0.3014, 0.6679], ["Nb", 0.4872, 0.2093, 0.9425], ["Y", 0.6504, 0.979, 0.6652], ["O", 0.3848, 0.0011, 0.7071], ["O", 0.7204, 0.6911, 0.8998], ["Y", 0.3756, 0.9685, 0.8276], ["O", 0.3324, 0.1907, 0.9645], ["Y", 0.183, 0.4941, 0.9314], ["O", 0.2032, 0.0809, 0.6857], ["Y", 0.9694, 0.6149, 0.9252], ["O", 0.5751, 0.4369, 0.7849], ["N", 0.5424, 0.3442, 0.9124], ["Y", 0.4675, 0.4476, 0.8238], ["Y", 0.6033, 0.7697, 0.7278], ["O", 0.3223, 0.0566, 0.7868], ["O", 0.4814, 0.8713, 0.7488], ["N", 0.258, 0.7454, 0.8185], ["Y", 0.1918, 0.8981, 0.8883], ["O", 0.2117, 0.4646, 0.6846], ["N", 0.7432, 0.2594, 0.7673], ["Y", 0.3108, 0.781, 0.7125], ["O", 0.3323, 0.3214, 0.7182], ["O", 0.805, 0.1735, 0.6401], ["Nb", 0.0623, 0.7022, 0.8276], ["O", 0.7386, 0.7327, 0.7638], ["Y", 0.0897, 0.3852, 0.8036], ["Y", 0.692, 0.0425, 0.8568], ["O", 0.2135, 0.2758, 0.8159], ["N", 0.4458, 0.5192, 0.642], ["O", 0.9735, 0.791, 0.6957], ["N", 0.0057, 0.6761, 0.8678], ["O", 0.7417, 0.1049, 0.7054], ["N", 0.4406, 0.9237, 0.8729], ["Y", 0.8033, 0.5939, 0.7912], ["N", 0.5142, 0.0461, 0.9539], ["O", 0.0114, 0.9163, 0.9047], ["N", 0.9822, 0.4595, 0.9564]]}, "definitions": "The barrier for holes is the channel's valence edge less the insulator's, and that for electrons is the insulator's conduction edge less the channel's. By our own rule, the glass's valence edge passes over one filled level for every 20 anions, which in oxides usually puts it 0.2 to 0.7 eV under the highest, and with nitrogen can put it further. Its conduction edge passes over up to as many empty levels that are spread over fewer than ten atoms.", "run_times": ["r²SCAN and HSE06 on the channel's crystal (4 atoms): 11 s on 16 vCPUs (Intel Xeon).", "melt, quench and vibrations of the glass with PET-MAD, 6 runs (98 atoms): 1,819 to 2,368 s each on 4 vCPUs (AMD EPYC).", "r²SCAN relaxation of the glass in the DFT code, 6 runs (98 atoms): 148 to 951 s each on 16 vCPUs (Intel Xeon).", "levels of the glass in the DFT code, once with HSE06 and twice with dielectric-dependent PBE0, 6 runs (98 atoms): 269 to 568 s each on 16 vCPUs (Intel Xeon).", "melt and quench of the insulator on the channel with PET-MAD, 10 runs (276 atoms): 1,050 to 1,590 s each on 16 vCPUs (AMD EPYC).", "r²SCAN relaxation of the stack in the DFT code, 10 runs (366 atoms): 357 to 1,504 s each on 16 vCPUs (AMD EPYC, Intel Xeon)."]}